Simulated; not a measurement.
{"formula": "Ca2Au7In", "space_group": "P-4m2", "property": "Bader charges", "method": {"name": "r²SCAN, with Bader's analysis of the density", "program": "our DFT code", "known_error": "In our tests on over 100 crystals, our DFT code's and VASP's mean charges of an element differed by 0.01 e in the median, and by about 0.3 e at most, in perchlorates, where our DFT code's match a calculation with all the electrons."}, "notes": ["Sites are numbered by element in the order of the structure's list, and are given only where an element's atoms differ by 0.05 e or more.", "A Bader charge is not an oxidation state: in a salt it's usually smaller, and in an alloy it also counts how the atoms share the space.", "Our own script averages the atoms' charges, and gives any maximum of the density on a bond between two like atoms of a non-metal or metalloid to those atoms.", "Electrons between the atoms, as in an electride, count as an atom's unless the density has a maximum there.", "The values leave out spin–orbit coupling."], "structure": {"cell": {"a": 4.025, "c": 13.376}, "sites": [["Ca", "2g", 0, 0.5, 0.241], ["Au", "1a", 0, 0, 0], ["Au", "1b", 0.5, 0.5, 0], ["Au", "1c", 0.5, 0.5, 0.5], ["Au", "2g", 0, 0.5, 0.6521], ["Au", "2g", 0, 0.5, 0.8514], ["In", "1d", 0, 0, 0.5]], "relaxed_in": "r²SCAN", "starting_structure": "a calculated one from the Alexandria database"}, "values": {"mean_charges_e": {"Ca": 1.49, "Au": -0.54, "In": 0.76}, "charges_of_unlike_sites_e": {"Au1": -0.19, "Au2": -0.19, "Au3": -0.54, "Au4": -0.79, "Au5": -0.62}, "mean_basin_volumes_Å3": {"Ca": 14.1, "Au": 24.3, "In": 18.2}}, "ground_state": {"method": "r²SCAN", "program": "our DFT code", "energy_above_hull_meV_per_atom": 52, "magnetic_order": "none"}, "run_times": {"this_property": ["Our DFT code, r²SCAN single point with Bader charges (10 atoms, 392 k-points): 45 s on 4 vCPUs (AMD EPYC)."]}}